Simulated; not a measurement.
{"material": "amorphous SiO₂/largely crystalline HfO₂ with an oxide layer of Sr, at 10.9×10¹⁴ cations/cm²", "family": "thinner and thicker dipole layers between amorphous silica and largely crystalline hafnia", "design": {"dopant": "Sr", "codopant": null, "share": 50, "cations": 12}, "added_cations_1e14_per_cm2": {"Sr": 10.88}, "method": "Learned potentials made this structure. NEP89 quenched the two films, and PET-MAD relaxed them, and then, with every mass set to 25 u, melted the middle of the stack at 5000 K, held it at 3200 K for 4.5 ps, cooled it to 1400 K in 9 ps and then to 100 K, and relaxed it. r²SCAN at 500 eV (PAW, Γ point, dipole correction) then relaxed it for up to 12 steps, towards 0.12 eV/Å. Atoms tagged 0 stayed where the potentials put them, and those tagged 2 moved as one body. The undoped stacks' and crystalline oxides' values were calculated beforehand in the DFT code, with the same PAW files. A threshold shift is the vacuum step of a blank, which is the same stack with a layer of HfO₂, less this stack's. The blank's layer has as many cations as this one. What HSE06 adds to the blank is taken from a blank with eight. No cell was tested for whether bonds still join the silica to the hafnia.", "check_against_measurements": "At this dose the method failed its check. With La, Al and Y, mean shifts from the blank were 0.37 V off, where predicting no shift gives 0.29, though the three came out in the measured order. From the stack with no layer, which wasn't the check's zero, they were 0.20 V off. The measured values were interpolated or scaled from other doses, and the other elements and quantities are unchecked at this one. Measured with Sr alone, in other stacks: the most negative of five caps of unknown dose (Kirsch et al., Applied Physics Letters, 2008), whose shifts were 0.25 to 0.6 V in size (Sivasubramani et al., VLSI Symposium 2007).", "limits": "There is no silicon channel, gate metal or fixed charge, and the layer was put at the interface by hand. The potentials have no explicit long-range electrostatics. PET-MAD's energies favour large dipoles more than r²SCAN's do, so it probably exaggerates differences between layers. The slab's free faces can set its gap. The melt's height is fixed by an assumed volume for each oxide, which the added thickness mostly repeats.", "note": "This is one small glass. Its step scatters from glass to glass by 0.6 to 1.2 V, depending on the layer, so only the mean of many is a prediction. A state's shares are as the DFT code divides it among the atoms, and another division would give other shares.", "zero_of_the_shifts": "The blank only adds HfO₂ to HfO₂, which should shift nothing, yet its vacuum step lies 0.41 ± 0.05 V from that of the stack with no layer, for an unknown cause. So the zero of these shifts is unsure by about that much, and those from the blank were mostly more negative than the measured ones.", "threshold_shift_of_all_cells_V": {"mean": -1.608, "standard_error": 0.092, "cells": 128, "mean_from_the_stack_with_no_layer": -1.198}, "r2SCAN": {"vacuum_step_hafnia_less_silica_eV": 0.058, "slab_gap_eV": 2.596, "highest_filled_state_shares": {"Si": 0.0, "O": 0.93, "Hf": 0.02, "Sr": 0.05}, "lowest_empty_state_shares": {"Si": 0.09, "O": 0.58, "Hf": 0.01, "Sr": 0.31}, "threshold_shift_V": -1.721, "largest_force_left_eV_per_angstrom": 2.316, "dopants": {"Sr": {"effective_coordination_number": 4.94, "oxygen_bond_angstrom": 2.483, "share_of_its_oxygens_on_Si": 0.41, "share_of_its_oxygens_on_Hf": 0.62}}, "Si_O_Si_bridges": 42, "oxygens_on_one_Si": 12, "O_O_bonds": 0}, "structure_from_the_learned_potentials": {"cell_angstrom": [10.5, 10.5, 30.0], "elements": "Si O O Si O O O O O O O O O O Si O O O O Si O Si O Si O O O Si O O Si O Si Si O O O O O Si O O Si Si Si Si Si O O O O O O Si Si O O O Si Si Si Si O O O O O O Si Si O O O O O Hf O O Hf Hf O O O Hf Hf O Hf O Hf O O Hf O O O O O O O O O O Hf Hf O Hf O Hf Hf Hf O O Hf O O O O O O O O Hf O O O O O O Hf O O Hf O Hf Hf O Hf O Hf Hf Hf O O O Sr O O O Sr O O O O O Sr O Sr Sr O Sr Sr Sr O Sr Sr Sr O Sr", "tags": "011000001100101101111111010100100110011011101011111001101100001100000110122221121212221222111222221221211121111121112211121121211222111122212122111111111111111111111111", "positions_angstrom": [[5.218, 5.362, 7.784], [4.672, 7.195, 11.541], [9.694, 3.11, 8.652], [4.324, 3.213, 5.895], [1.137, 1.319, 5.711], [6.629, 0.207, 5.913], [0.399, 10.289, 7.865], [4.559, 6.758, 7.225], [3.368, 3.354, 9.852], [1.459, 10.386, 11.6], [2.836, 3.386, 5.253], [2.194, 7.564, 6.441], [0.764, 8.457, 9.935], [7.838, 1.337, 8.031], [1.911, 3.183, 9.15], [9.401, 5.522, 9.922], [4.456, 1.588, 6.024], [8.893, 9.327, 9.3], [7.127, 6.362, 10.705], [1.92, 9.559, 16.681], [5.135, 5.626, 9.387], [4.718, 9.502, 9.126], [4.434, 10.175, 10.591], [6.188, 1.355, 14.34], [0.028, 6.51, 5.292], [1.911, 10.312, 15.212], [10.154, 7.907, 7.446], [0.599, 9.04, 11.464], [5.563, 3.87, 5.019], [4.366, 4.037, 7.318], [1.376, 1.504, 11.629], [4.326, 9.26, 6.072], [7.028, 4.199, 5.721], [10.089, 4.692, 8.732], [8.504, 4.881, 12.321], [3.38, 8.829, 8.437], [7.637, 2.713, 5.929], [5.78, 8.275, 9.371], [5.375, 2.05, 11.151], [1.472, 2.885, 5.99], [3.964, 4.235, 12.259], [9.515, 9.521, 11.763], [5.65, 6.925, 10.314], [0.607, 7.782, 6.123], [4.002, 2.946, 11.326], [0.201, 0.11, 6.244], [8.507, 10.172, 10.616], [7.66, 3.555, 10.109], [0.372, 2.031, 12.767], [7.74, 0.782, 14.257], [5.381, 0.323, 13.134], [1.792, 2.91, 7.581], [9.182, 0.542, 5.932], [8.098, 5.07, 10.788], [8.417, 2.323, 9.219], [9.522, 5.233, 7.342], [6.981, 10.278, 11.132], [1.16, 2.104, 10.123], [10.381, 8.952, 8.678], [7.81, 1.194, 6.429], [5.103, 0.162, 6.465], [3.623, 8.076, 7.012], [1.171, 4.681, 9.239], [8.863, 1.271, 10.414], [5.194, 0.178, 8.073], [0.514, 9.245, 5.408], [6.644, 5.122, 7.016], [0.252, 3.848, 5.516], [9.777, 5.136, 5.755], [5.521, 0.451, 11.521], [2.909, 1.928, 12.052], [8.309, 4.967, 5.033], [8.998, 5.954, 18.982], [5.407, 8.389, 23.156], [5.408, 5.67, 22.972], [1.91, 6.925, 24.554], [1.91, 5.671, 22.972], [3.342, 4.133, 15.961], [3.858, 4.896, 19.688], [5.405, 1.669, 24.545], [3.251, 10.035, 17.492], [3.655, 0.376, 24.91], [8.953, 9.494, 19.232], [7.156, 9.507, 23.442], [0.158, 4.262, 23.46], [1.904, 3.144, 23.163], [3.565, 10.177, 19.601], [7.154, 2.816, 24.979], [8.904, 1.669, 24.548], [8.907, 3.148, 23.167], [0.166, 3.794, 21.321], [2.32, 5.89, 16.423], [5.342, 0.67, 19.143], [7.156, 8.071, 24.976], [1.9, 0.421, 22.959], [8.911, 5.676, 22.978], [8.904, 0.422, 22.959], [1.909, 8.391, 23.156], [6.451, 5.692, 16.837], [0.155, 2.816, 24.981], [5.405, 0.418, 22.958], [5.095, 3.328, 19.183], [3.657, 4.259, 23.452], [1.936, 2.405, 20.867], [3.606, 6.12, 17.984], [5.202, 7.554, 21.046], [3.659, 8.073, 24.975], [1.851, 7.685, 21.118], [5.414, 7.163, 17.571], [0.098, 4.787, 19.273], [4.837, 7.547, 15.652], [3.48, 6.484, 20.904], [5.408, 6.923, 24.555], [1.979, 1.011, 19.282], [6.929, 8.773, 21.14], [3.694, 3.786, 21.386], [7.154, 0.375, 24.915], [3.66, 5.628, 24.927], [5.735, 6.111, 19.702], [0.231, 9.032, 21.346], [9.269, 3.194, 19.214], [3.658, 9.508, 23.438], [3.706, 1.286, 21.004], [0.722, 5.408, 17.406], [7.158, 5.628, 24.932], [3.675, 9.024, 21.379], [8.908, 8.394, 23.164], [0.462, 9.878, 17.396], [8.928, 2.439, 21.021], [5.408, 3.143, 23.16], [0.165, 5.629, 24.935], [1.904, 1.669, 24.547], [7.146, 3.594, 21.304], [5.536, 2.181, 20.808], [6.928, 9.806, 19.381], [5.04, 8.591, 19.302], [0.159, 9.51, 23.44], [0.152, 0.374, 24.915], [8.91, 6.926, 24.56], [0.331, 10.173, 19.579], [7.157, 4.262, 23.457], [0.083, 1.251, 20.837], [3.655, 2.817, 24.976], [0.162, 8.072, 24.974], [2.662, 6.073, 11.207], [1.092, 7.908, 12.458], [0.658, 6.354, 20.414], [1.927, 7.941, 16.27], [10.022, 10.407, 14.735], [6.209, 2.896, 13.921], [7.374, 1.142, 20.468], [6.94, 8.638, 17.619], [1.916, 8.833, 19.473], [1.168, 5.556, 14.53], [4.005, 1.955, 17.274], [2.086, 3.811, 19.356], [8.36, 2.544, 12.638], [3.194, 8.553, 14.08], [8.976, 8.315, 15.025], [6.709, 9.14, 15.286], [9.458, 7.721, 17.368], [2.248, 3.413, 14.027], [2.543, 6.026, 14.069], [7.247, 4.418, 18.689], [9.717, 6.72, 13.557], [8.936, 7.288, 20.965], [5.466, 0.899, 15.674], [5.342, 5.067, 14.743]]}, "structure_after_r2SCAN": {"cell_angstrom": [10.5, 10.5, 30.0], "elements": "Si O O Si O O O O O O O O O O Si O O O O Si O Si O Si O O O Si O O Si O Si Si O O O O O Si O O Si Si Si Si Si O O O O O O Si Si O O O Si Si Si Si O O O O O O Si Si O O O O O Hf O O Hf Hf O O O Hf Hf O Hf O Hf O O Hf O O O O O O O O O O Hf Hf O Hf O Hf Hf Hf O O Hf O O O O O O O O Hf O O O O O O Hf O O Hf O Hf Hf O Hf O Hf Hf Hf O O O Sr O O O Sr O O O O O Sr O Sr Sr O Sr Sr Sr O Sr Sr Sr O Sr", "tags": "011000001100101101111111010100100110011011101011111001101100001100000110122221121212221222111222221221211121111121112211121121211222111122212122111111111111111111111111", "positions_angstrom": [[5.218, 5.362, 7.784], [4.446, 7.05, 11.496], [9.641, 3.098, 8.657], [4.324, 3.213, 5.895], [1.137, 1.319, 5.711], [6.629, 0.207, 5.913], [0.399, 10.289, 7.865], [4.559, 6.758, 7.225], [3.365, 3.35, 9.81], [1.714, 10.072, 11.234], [2.836, 3.386, 5.253], [2.194, 7.564, 6.441], [0.718, 8.252, 9.824], [7.838, 1.337, 8.031], [1.891, 3.152, 9.158], [9.23, 5.56, 9.86], [4.456, 1.588, 6.024], [8.918, 9.373, 9.262], [6.945, 6.239, 10.918], [2.004, 9.178, 16.295], [5.143, 5.536, 9.36], [4.755, 9.44, 9.133], [4.565, 10.052, 10.62], [6.633, 1.326, 14.189], [0.028, 6.51, 5.292], [2.146, 10.125, 14.939], [10.154, 7.907, 7.446], [0.699, 8.844, 11.336], [5.563, 3.87, 5.019], [4.366, 4.037, 7.318], [1.569, 1.167, 11.368], [4.326, 9.26, 6.072], [7.028, 4.199, 5.721], [10.014, 4.68, 8.774], [8.572, 4.74, 12.271], [3.38, 8.829, 8.437], [7.637, 2.713, 5.929], [5.742, 8.15, 9.367], [5.517, 1.904, 10.801], [1.472, 2.885, 5.99], [4.31, 3.877, 12.238], [9.694, 9.495, 11.67], [5.523, 6.82, 10.353], [0.607, 7.782, 6.123], [4.164, 2.764, 11.138], [0.201, 0.11, 6.244], [8.615, 10.184, 10.631], [7.548, 3.575, 9.987], [0.6, 1.446, 12.568], [8.116, 0.652, 13.947], [5.591, 0.485, 13.041], [1.792, 2.91, 7.581], [9.182, 0.542, 5.932], [7.998, 4.996, 10.803], [8.356, 2.328, 9.257], [9.522, 5.233, 7.342], [7.091, 10.114, 11.108], [1.226, 1.899, 9.97], [10.381, 8.952, 8.678], [7.81, 1.194, 6.429], [5.103, 0.162, 6.465], [3.623, 8.076, 7.012], [1.076, 4.594, 9.316], [8.848, 1.294, 10.432], [5.194, 0.178, 8.073], [0.514, 9.245, 5.408], [6.644, 5.122, 7.016], [0.252, 3.848, 5.516], [9.777, 5.136, 5.755], [5.699, 0.404, 11.432], [3.093, 1.65, 11.735], [8.309, 4.967, 5.033], [8.967, 5.439, 18.379], [5.42, 7.712, 22.596], [5.421, 4.993, 22.411], [1.923, 6.247, 23.993], [1.922, 4.994, 22.411], [3.406, 3.645, 15.742], [3.89, 4.455, 19.004], [5.418, 0.992, 23.985], [3.381, 9.535, 17.108], [3.668, -0.301, 24.349], [9.014, 9.006, 18.768], [7.169, 8.83, 22.882], [0.17, 3.585, 22.899], [1.917, 2.467, 22.603], [3.615, 9.705, 19.164], [7.166, 2.139, 24.419], [8.916, 0.992, 23.987], [8.919, 2.47, 22.606], [0.19, 3.298, 20.749], [2.383, 5.348, 15.792], [5.37, 0.2, 18.725], [7.168, 7.394, 24.415], [1.913, -0.256, 22.398], [8.923, 4.998, 22.417], [8.916, -0.255, 22.398], [1.921, 7.714, 22.595], [6.426, 5.409, 16.273], [0.167, 2.139, 24.42], [5.418, -0.259, 22.397], [5.126, 2.856, 18.617], [3.669, 3.582, 22.892], [1.962, 1.997, 20.274], [3.629, 5.805, 17.402], [5.252, 6.988, 20.466], [3.671, 7.396, 24.414], [1.877, 7.142, 20.507], [5.441, 6.913, 16.956], [0.108, 4.322, 18.48], [5.119, 7.536, 15.177], [3.506, 5.95, 20.322], [5.42, 6.246, 23.994], [2.035, 0.562, 18.816], [6.99, 8.216, 20.643], [3.714, 3.3, 20.775], [7.166, -0.303, 24.354], [3.673, 4.95, 24.366], [5.776, 5.564, 19.172], [0.237, 8.426, 20.805], [9.299, 2.718, 18.549], [3.67, 8.83, 22.878], [3.725, 0.818, 20.556], [0.524, 4.929, 16.584], [7.17, 4.951, 24.372], [3.691, 8.448, 20.847], [8.92, 7.717, 22.604], [0.545, 9.578, 16.989], [8.959, 2.021, 20.374], [5.42, 2.466, 22.6], [0.178, 4.951, 24.375], [1.916, 0.992, 23.986], [7.16, 3.103, 20.758], [5.539, 1.728, 20.241], [7.013, 9.343, 18.914], [5.105, 8.117, 18.816], [0.171, 8.832, 22.88], [0.165, -0.303, 24.355], [8.922, 6.249, 24.0], [0.359, 9.702, 19.098], [7.169, 3.584, 22.897], [0.074, 0.782, 20.325], [3.667, 2.14, 24.415], [0.174, 7.395, 24.413], [2.506, 5.461, 11.83], [1.122, 7.772, 12.405], [0.726, 5.858, 19.644], [1.827, 7.61, 15.896], [10.26, 10.001, 14.323], [6.758, 2.888, 13.938], [7.457, 0.688, 19.893], [7.045, 8.279, 17.171], [1.954, 8.373, 18.963], [1.31, 4.323, 13.458], [4.108, 1.446, 16.807], [2.1, 3.372, 18.729], [9.201, 2.752, 13.18], [3.394, 8.35, 13.665], [9.134, 7.958, 14.678], [6.996, 8.969, 14.838], [9.593, 7.313, 16.881], [2.454, 2.343, 14.023], [2.944, 6.07, 14.087], [7.229, 3.922, 17.874], [10.08, 6.202, 13.485], [8.96, 6.65, 20.394], [6.011, 0.781, 15.562], [5.523, 5.006, 14.025]]}, "run_times": ["melt and quench of 2 cells with the learned potential PET-MAD, 64 runs (168 atoms): 3,206 to 5,577 s each on 4 vCPUs (AMD EPYC, Intel Xeon).", "r²SCAN relaxation, 128 runs (168 atoms): 98 to 1,326 s each on 16 vCPUs (AMD EPYC, Intel Xeon).", "HSE06 single point, 4 runs (168 atoms): 426 to 1,154 s each on 16 vCPUs (AMD EPYC, Intel Xeon)."]}